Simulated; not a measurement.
{"formula": "C2H6Br2S", "space_group": "P2_1/c", "property": "Bader charges", "method": {"name": "r²SCAN+rVV10, with Bader's analysis of the density", "program": "our DFT code", "known_error": "In our tests on over 100 crystals, our DFT code's and VASP's mean charges of an element differed by 0.01 e in the median, and by about 0.3 e at most, in perchlorates, where our DFT code's match a calculation with all the electrons."}, "notes": ["Sites are numbered by element in the order of the structure's list, and are given only where an element's atoms differ by 0.05 e or more.", "A Bader charge is not an oxidation state: in a salt it's usually smaller, and in an alloy it also counts how the atoms share the space.", "Our own script averages the atoms' charges, and gives any maximum of the density on a bond between two like atoms of a non-metal or metalloid to those atoms.", "The remaining notes are on the crystal's structure and ground state.", "In a crystal of molecules, the gap in r²SCAN+rVV10 was typically 35 to 45% narrower than by G₀W₀ in our tests."], "values": {"mean_charges_e": {"C": -0.18, "H": 0.1, "S": 0.27, "Br": -0.26}, "charges_of_unlike_sites_e": {"Br1": -0.5, "Br2": -0.02}, "mean_basin_volumes_Å3": {"C": 10.9, "H": 6.0, "S": 20.9, "Br": 35.4}}, "structure": {"cell": {"a": 7.272, "b": 7.333, "c": 11.226, "beta": 92.96}, "sites": [["C", "4e", 0.1308, 0.2266, 0.4241], ["C", "4e", 0.2861, 0.06, 0.1046], ["H", "4e", 0.0149, 0.2214, 0.4818], ["H", "4e", 0.1207, 0.1556, 0.8647], ["H", "4e", 0.1402, 0.1012, 0.3727], ["H", "4e", 0.1546, 0.085, 0.1441], ["H", "4e", 0.279, 0.5601, 0.547], ["H", "4e", 0.3971, 0.0457, 0.1727], ["S", "4e", 0.3411, 0.2489, 0.5133], ["Br", "4e", 0.2214, 0.7287, 0.3232], ["Br", "4e", 0.2964, 0.0163, 0.6534]], "relaxed_in": "r²SCAN+rVV10", "starting_structure": "a calculated one from the Materials Project"}, "ground_state": {"method": "r²SCAN+rVV10", "program": "our DFT code", "energy_above_hull_meV_per_atom": 17, "magnetic_order": "none"}, "run_times": {"this_property": ["Our DFT code, r²SCAN+rVV10 single point with Bader charges (44 atoms, 75 k-points): 20 s on 16 vCPUs (AMD EPYC)."]}}